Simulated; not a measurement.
{"formula": "Sr2GaSbO6", "space_group": "I4/m", "property": "lattice thermal conductivity", "of": {"temperature_K": 600}, "method": {"name": "the phonons' Boltzmann equation by relaxation times, with three-phonon and isotope scattering, and wave-like tunnelling between branches, on forces from r²SCAN", "program": "The DFT code and phono3py 4.13, with our own scripts for the force constants", "known_error": "In our tests near 300 K, some in PBEsol, crystals that were too anharmonic for this method or had imaginary modes came out at 0.3 to 4 times the measured value."}, "notes": ["The crystal is taken as perfectly ordered, and any mixing of its elements on one kind of site, as in a solid solution, would usually lower the conductivity, and greatly if their masses differ widely.", "An element's sites are numbered in the order in which the structure lists them.", "Wavevectors q are in the reciprocal axes of the conventional cell.", "The values leave out spin–orbit coupling.", "The remaining notes are on the crystal's structure and ground state.", "The gap in r²SCAN is typically 20 to 30% too narrow, by our tests."], "caution": "Some of these results are doubtful; see the notes after them.", "values": {"conductivity_W_per_m_K": null}, "structure": {"cell": {"a": 5.535, "c": 7.961}, "sites": [["Sr", "4d", 0, 0.5, 0.25], ["Ga", "2a", 0, 0, 0], ["Sb", "2b", 0, 0, 0.5], ["O", "4e", 0, 0, 0.2513], ["O", "8h", 0.2151, 0.2847, 0]], "relaxed_in": "r²SCAN", "starting_structure": "a calculated one from the Materials Project"}, "ground_state": {"method": "r²SCAN", "program": "dft", "energy_above_hull_meV_per_atom": 0, "magnetic_order": "none"}, "notes_on_the_results": {"notes": ["The conductivity isn't settled, since the fitted force constants give imaginary phonons, among them one of 21i cm⁻¹ at q = (1/9, 1/9, 0) (in the Brillouin zone of I4/m), with 75% of its kinetic energy on O (39% on O1 and 35% on O2) and 17% on Sr, so the crystal may be unstable at 0 K in this method, though the error from the fit or the k-points can be as large in a soft mode.", "With the imaginary modes simply left out, phono3py gives 1.8 W/(m K) at 600 K, as a mean over directions, with principal values from 1.7 to 2.1. That is by relaxation times and tunnelling, and without four-phonon scattering. It may be far off, and counts as no value. In our test in DFT, five real crystals with modes of up to 110i cm⁻¹ came out at 0.3 to 1.9 times their measured conductivities.", "A separate calculation of its harmonic spectrum, by frozen waves, found no imaginary mode at its own wavevectors."]}, "run_times": {"this_property": ["Drawing of randomly displaced supercells: 2 s on 4 vCPUs (Intel Xeon).", "r²SCAN single point, 118 runs: from 10 s (30 atoms, 12 k-points) to 27 s (50 atoms, 2×2×2 k-mesh) on 4 vCPUs (AMD EPYC), summing to 35 min.", "r²SCAN single point, 14 runs (50 atoms): from 9 s (12 k-points) to 11 s (9 k-points) on 16 vCPUs (AMD EPYC), summing to 2.3 min.", "r²SCAN DFPT permittivity and Born charges with their ground state (10 atoms, 5×5×5 k-mesh, further k-points of its own for the field's response): 16 s on 4 vCPUs (AMD EPYC 9R45).", "phono3py, harmonic phonons, after a fit of force constants to given forces (10 atoms, 810 q-points): 66 s on 16 vCPUs (AMD EPYC).", "phono3py, phonon Boltzmann transport by relaxation times with three-phonon scattering, after a fit of force constants to given forces (10 atoms, 810 q-points): 4.5 min on 16 vCPUs (AMD EPYC).", "Together these used 4.5 vCPU-hours."]}}